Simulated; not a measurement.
{"formula": "C26H34N4", "space_group": "P-1", "property": "spin–orbit splittings at the band edges", "method": {"name": "r²SCAN with spin–orbit coupling", "program": "dft", "known_error": "In our tests on 11 semiconductors with no atom heavier than tellurium, r²SCAN's split-off energies were typically 5% under the measured ones (in Carrier and Wei, arXiv:cond-mat/0403409), while its gaps are usually too narrow, and its spin splittings have had only one test against measurement (Sakano et al., arXiv:1205.3005)."}, "notes": ["The bands, and so the gap, were made self-consistent with spin–orbit coupling, with no atom moved.", "The crystal has an inversion, which with time reversal keeps every level twofold, so no band's spins are split.", "Coordinates of k are in the reciprocal axes of the conventional cell."], "caution": "The crystal's structure or ground state is in some doubt; see the notes after the results.", "values": {"r²SCAN_gap_without_the_coupling_eV": 1.78, "r²SCAN_gap_with_the_coupling_eV": 1.78, "valence_top_at": "zone-boundary point k = (0.5, 0.5, 0)", "conduction_bottom_at": "zone-boundary point k = (0.5, 0.5, 0)", "valence_spin_splitting_meV": 0, "valence_spin_splitting_coefficient_α_eV_Å": 0, "conduction_spin_splitting_meV": 0, "conduction_spin_splitting_coefficient_α_eV_Å": 0}, "structure": {"cell": {"a": 5.193, "b": 8.115, "c": 12.139, "alpha": 79.33, "beta": 88.1, "gamma": 89.44}, "sites": [["C", "2i", 0.0079, 0.0906, 0.2235], ["C", "2i", 0.0444, 0.6134, 0.8101], ["C", "2i", 0.0632, 0.3779, 0.4319], ["C", "2i", 0.1285, 0.2437, 0.3646], ["C", "2i", 0.1428, 0.649, 0.4886], ["C", "2i", 0.1776, 0.9212, 0.8684], ["C", "2i", 0.2065, 0.5268, 0.4193], ["C", "2i", 0.2307, 0.6249, 0.9015], ["C", "2i", 0.2924, 0.798, 0.4734], ["C", "2i", 0.351, 0.7793, 0.0411], ["C", "2i", 0.4147, 0.5638, 0.3392], ["C", "2i", 0.4521, 0.2892, 0.6746], ["C", "2i", 0.4859, 0.8299, 0.3934], ["H", "2i", 0.0008, 0.0235, 0.7124], ["H", "2i", 0.091, 0.5053, 0.7712], ["H", "2i", 0.1518, 0.4057, 0.1517], ["H", "2i", 0.1269, 0.0282, 0.9082], ["H", "2i", 0.1245, 0.1216, 0.4205], ["H", "2i", 0.207, 0.1, 0.1875], ["H", "2i", 0.2201, 0.5104, 0.9653], ["H", "2i", 0.2519, 0.8869, 0.5279], ["H", "2i", 0.3358, 0.6673, 0.1063], ["H", "2i", 0.3272, 0.2574, 0.3299], ["H", "2i", 0.2964, 0.2643, 0.7373], ["H", "2i", 0.3741, 0.9432, 0.8307], ["H", "2i", 0.3059, 0.8883, 0.0793], ["H", "2i", 0.4298, 0.6345, 0.8653], ["H", "2i", 0.4088, 0.053, 0.6185], ["H", "2i", 0.4693, 0.4728, 0.2879], ["H", "2i", 0.4471, 0.2094, 0.9913], ["N", "2i", 0.0537, 0.7651, 0.7242], ["N", "2i", 0.1705, 0.7689, 0.9538]], "relaxed_in": "r²SCAN+rVV10", "starting_structure": "a measured one from the Crystallography Open Database"}, "ground_state": {"method": "r²SCAN+rVV10", "program": "dft", "energy_above_hull_meV_per_atom": 144, "magnetic_order": "none"}, "notes_on_the_results": {"notes": ["Without the coupling, neither edge is a threefold level that lies clear of the other bands, so no split-off energy is given.", "The remaining notes are on the crystal's structure and ground state.", "Its volume ends 5% smaller than in the measured structure from which it began. The calculation leaves out thermal and zero-point expansion.", "In our tests on crystals of molecules, so narrow a gap in r²SCAN+rVV10 was typically 25 to 40% narrower than HSE06's, which may itself be too narrow."]}, "run_times": {"this_property": ["r²SCAN single point, 2 runs (64 atoms): 5 s (24 k-points) and 14 s (84 k-points) on 16 vCPUs (AMD EPYC).", "r²SCAN single point with band energies, 3 runs (64 atoms, 24 k-points): from 8 s (bands at 15 k-points) to 19 s (bands at 110 k-points) on 16 vCPUs, summing to 40 s.", "r²SCAN+SOC single point with band energies (64 atoms, 24 k-points, with a search for the band edges over many further k-points): 34 s on 16 vCPUs (Intel Xeon).", "Together these used 25 vCPU-minutes."]}}